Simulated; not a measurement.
{"formula": "TaCo", "space_group": "P6_3/mmc", "property": "plasma frequency and Fermi velocity", "method": {"name": "r²SCAN", "program": "The DFT code and BoltzTraP2 26.3.1", "known_error": "In our tests on 28 metals, its plasma frequencies missed the measured ones by 13% in the median and were mostly too high, most of all in the magnets Fe and FeSn, at 1.7 and 2.6 times the measured."}, "notes": ["BoltzTraP2 interpolated the bands from 630 irreducible k-points. The sums over the Fermi surface are at 300 K, without spin–orbit coupling. The plasma frequency is Drude's, unscreened. All electrons are taken to have one mean free path λ, which isn't calculated. Correlations that make electrons heavier are left out.", "These are the figures of the magnetic order that is given, and can change much with that order.", "The remaining notes are on the crystal's structure and ground state.", "r²SCAN puts the magnetic metals Cr, Fe and Co too low in energy beside many of their compounds, so one that has been made can seem unstable, most of all where that element is among its competing phases."], "caution": "The crystal's structure or ground state is in some doubt; see the notes after the results.", "structure": {"cell": {"a": 4.98, "c": 7.759}, "sites": [["Ta", "2a", 0, 0, 0], ["Ta", "4f", "1/3", "2/3", 0.0673], ["Co", "6h", 0.8227, 0.6454, 0.25]], "relaxed_in": "r²SCAN", "starting_structure": "a calculated one from the Open Quantum Materials Database"}, "values": {"plasma_frequency_eV": 2.85, "rms_fermi_velocity_1e5_m_per_s": 2.32, "resistivity_times_mean_free_path_1e-16_ohm_m2": 15.8, "lowest_plasma_frequency_eV": 2.52, "highest_plasma_frequency_eV": 3.42, "resistivity_times_mean_free_path_along_best_axis_1e-16_ohm_m2": 11.3, "resistivity_times_mean_free_path_along_worst_axis_1e-16_ohm_m2": 19.6, "spin_polarisation_of_current_percent": -10}, "ground_state": {"method": "r²SCAN", "program": "dft", "energy_above_hull_meV_per_atom": 95, "magnetic_order": "ferromagnetic", "kind_of_order_is_decided_in_this_method": false}, "notes_on_the_results": {"notes": ["The plasma frequency is 2.52 eV in the ab plane and 3.42 along c, with a root mean square of 2.85.", "The resistivity times λ is 19.6 × 10⁻¹⁶ Ω m² in the ab plane and 11.3 along c, with a harmonic mean of 15.8.", "The mean plasma frequency is 1.91 eV for the majority spin and 2.11 eV for the minority spin, which add in squares. In these sums the two spins have 0.22 and 0.59 states per eV and atom, with root-mean-square velocities of 2.99 and 2.01 × 10⁵ m/s. With one relaxation time, the current's spin polarisation is 10%, in favour of the minority spin.", "The remaining notes are on the crystal's structure and ground state.", "The crystal lies 95 meV per atom above another structure of this formula, one built by analogy with a form of TaIr, in space group Pm-3m.", "The magnetic order is undecided, since the lowest states are too close to rank with confidence. DFT often gives a metal weak moments that the real one lacks, so this one's may not be real."]}, "run_times": {"this_property": ["r²SCAN single point with band energies, 8 runs (12 atoms, 700 k-points, spin-polarised): from 20 s (bands at 56 k-points) to 70 s (bands at 320 k-points) on 16 vCPUs (Intel Xeon), summing to 5.0 min.", "BoltzTraP2, band interpolation and Boltzmann transport, 4 runs (12 atoms): from 6 s (19 bands, 105 irreducible k-points) to 9 s (19 bands, 630 irreducible k-points) on 4 vCPUs (AMD EPYC), summing to 29 s.", "Together these used 82 vCPU-minutes."]}}